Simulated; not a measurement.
{"formula": "Fe2Ni8Pd", "space_group": "C2/m", "property": "plasma frequency and Fermi velocity", "method": {"name": "r²SCAN", "program": "The DFT code and BoltzTraP2 26.3.1", "known_error": "In our tests on 28 metals, its plasma frequencies missed the measured ones by 13% in the median and were mostly too high, most of all in the magnets Fe and FeSn, at 1.7 and 2.6 times the measured."}, "notes": ["BoltzTraP2 interpolated the bands from 9898 irreducible k-points. The sums over the Fermi surface are at 300 K, without spin–orbit coupling. The plasma frequency is Drude's, unscreened. All electrons are taken to have one mean free path λ, which isn't calculated. Correlations that make electrons heavier are left out.", "These are the figures of the magnetic order that is given, and can change much with that order.", "The remaining notes are on the crystal's structure and ground state.", "r²SCAN puts the magnetic metals Cr, Fe and Co too low in energy beside many of their compounds, so one that has been made can seem unstable, most of all where that element is among its competing phases.", "r²SCAN can give a metal moments that are too large, or that the real one lacks, and can choose the wrong order."], "structure": {"cell": {"a": 12.793, "b": 3.543, "c": 5.665, "beta": 106.05}, "sites": [["Fe", "4i", 0.2743, 0, 0.3522], ["Ni", "4i", 0.0934, 0, 0.4608], ["Ni", "4i", 0.1828, 0, 0.9073], ["Ni", "4i", 0.3574, 0, 0.8033], ["Ni", "4i", 0.4534, 0, 0.281], ["Pd", "2a", 0, 0, 0]], "relaxed_in": "r²SCAN", "starting_structure": "a calculated one from the Alexandria database"}, "values": {"plasma_frequency_eV": 5.29, "rms_fermi_velocity_1e5_m_per_s": 3.85, "resistivity_times_mean_free_path_1e-16_ohm_m2": 10.4, "lowest_plasma_frequency_eV": 5.07, "highest_plasma_frequency_eV": 5.56, "resistivity_times_mean_free_path_along_best_axis_1e-16_ohm_m2": 9.62, "resistivity_times_mean_free_path_along_worst_axis_1e-16_ohm_m2": 12.0, "spin_polarisation_of_current_percent": 74}, "ground_state": {"method": "r²SCAN", "program": "dft", "energy_above_hull_meV_per_atom": 60, "magnetic_order": "ferromagnetic"}, "notes_on_the_results": {"notes": ["The plasma frequency is 5.56 eV at 12° from [10−1], 5.22 along b and 5.07 at 32° from [101], with a root mean square of 5.29.", "The resistivity times λ is 9.62 × 10⁻¹⁶ Ω m² at 13° from c, 9.82 along b and 12.0 at 13° from the normal to the bc plane, with a harmonic mean of 10.4.", "The mean plasma frequency is 4.93 eV for the majority spin and 1.90 eV for the minority spin, which add in squares. In these sums the two spins have 0.13 and 0.68 states per eV and atom, with root-mean-square velocities of 8.84 and 1.51 × 10⁵ m/s. With one relaxation time, the current's spin polarisation is 74%, in favour of the majority spin."]}, "run_times": {"this_property": ["r²SCAN single point with band energies, 51 runs (11 atoms, 800 k-points, spin-polarised): from 36 s to 1.7 min (both of those: bands at 304 k-points) on 16 vCPUs (Intel Xeon), summing to 52 min.", "BoltzTraP2, band interpolation and Boltzmann transport, 3 runs (11 atoms, 19 bands): from 25 s (168 irreducible k-points) to 36 s (1,217 irreducible k-points) on 4 vCPUs (AMD EPYC), summing to 92 s.", "BoltzTraP2, band interpolation and Boltzmann transport, 2 runs (11 atoms, 19 bands): 78 s (3,724 irreducible k-points) and 4.7 min (9,898 irreducible k-points) on 32 vCPUs.", "Together these used 17 vCPU-hours."]}}